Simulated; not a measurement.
{"formula": "Ca2CuGa7", "space_group": "P-4m2", "property": "optical response and colour of a metal", "method": {"name": "r²SCAN", "program": "dft", "known_error": "In our tests on 21 metals, its reflectance near 633 nm missed the measured one by 4 percentage points in the median, but by 19 to 28 in copper, TiN and AuAl₂, and in an earlier test by 38 in VN."}, "notes": ["The spectrum is that of independent particles, without local fields or spin–orbit coupling. The free electrons' damping isn't calculated, but taken as 0.1 eV. The transitions between bands are smeared by 0.1 eV, and their lifetimes, which would smooth peaks and dips, are left out.", "A reflectance is a flat surface's at normal incidence, and the colour is that of its mirror reflection in daylight. They and ε are means over polarisations. The film is free-standing and has that mean ε, and the sunlight is AM1.5G. The sphere is far smaller than the wavelength, and a value for a range is a mean over photon energy.", "The lowest plasmon is taken as the first energy at which ε₁ rises through zero with an ε₂ under 2, or under 5 if that zero is sharp. The strongest peak of energy loss can lie far higher. Over 8 eV ε₁ often grazes zero, so the plasmon can be many eV wide, and another zero could have counted. Its energy hasn't been tested against measurement."], "caution": "The crystal's structure or ground state is in some doubt; see the notes after the results.", "values": {"unscreened_plasma_energy_of_free_electrons_eV": 5.01, "least_unscreened_plasma_energy_over_polarisations_eV": 2.32, "polarisation_of_plasmon_and_onset": "across c", "lowest_plasmon_eV": 13.5, "interband_onset_eV": null, "reflectance_percent": {"450 nm": 61, "550 nm": 58, "633 nm": 57, "650 nm": 57}, "permittivity_at_633_nm": {"ε1": 4.1, "ε2": 28}, "interband_ε2": {"0.5 eV": 20, "0.75 eV": 35, "1 eV": 23, "1.25 eV": 25, "1.5 eV": 25, "2 eV": 27, "3 eV": 20, "5 eV": 7.0}, "colour_CIELAB": {"L*": 81, "a*": -1, "b*": -2, "C*": 3}, "sunlight_absorbed_by_an_opaque_piece_percent": 39, "daylight_through_a_10_nm_film_percent": 15, "width_of_hyperbolic_range_eV": 0.13, "absorption_of_a_small_sphere_in_water_um2_per_um3": {"400 to 700 nm": 10, "700 to 1350 nm": 5.5}, "mean_interband_ε2_from_800_to_2500_nm": 27}, "structure": {"cell": {"a": 4.177, "c": 10.853}, "sites": [["Ca", "2g", 0, 0.5, 0.2408], ["Cu", "1a", 0, 0, 0], ["Ga", "1b", 0.5, 0.5, 0], ["Ga", "1c", 0.5, 0.5, 0.5], ["Ga", "1d", 0, 0, 0.5], ["Ga", "2g", 0, 0.5, 0.642], ["Ga", "2g", 0, 0.5, 0.8701]], "relaxed_in": "r²SCAN", "starting_structure": "a calculated one from the Alexandria database"}, "ground_state": {"method": "r²SCAN", "program": "dft", "energy_above_hull_meV_per_atom": 10, "magnetic_order": "none"}, "notes_on_the_results": {"notes": ["The free electrons' plasma energy is 5.01 eV (5.9 across c and 2.3 along c). The plasmon is given for light polarised across c, where the crystal conducts best. That polarisation's ε₁ first rises through zero at 1.44 eV, but with an ε₂ of 14 that is too damped to count as a plasmon. The lowest zero that is sharp, or has little loss, is the plasmon at 13.50 eV.", "Up to 8 eV, the mean ε₂ of the transitions between bands has local peaks of 39 at 0.7 eV and 30 at 2.3 eV. For light polarised across c, the ε₂ of the transitions between bands is already over 1 at 0.3 eV, the lowest energy that is looked at, so no onset is given. A clear window, in which it stays under 1 just above the plasmon, is looked for only where the plasmon lies under 5 eV.", "At 633 nm, by axis, ε is 6.8 + 27i across c and −1.2 + 30i along c. Depending on the polarisation, it reflects 55% across c and 60% along c, a contrast of 5 points.", "Between 0.5 and 5 eV, a small sphere of it in water absorbs with its most prominent peak at 1.44 eV, where its cross-section for each volume is 7.7 μm² per μm³ and ε is −0.10 + 14i for the polarisation that absorbs most. By 5 eV that cross-section has risen further, to 70. The sphere's plasmon needs ε₁ near −3.5 and a small ε₂.", "From 0.44 eV to 0.57 eV the crystal is hyperbolic: ε₁ is negative for one polarisation and positive for another, and in both larger in size than ε₂. The loss matters least at 0.49 eV, where ε is −110 + 45i across c and 39 + 30i along c. Its lower end is set by the positive ε₁, and just beyond it ε is 26 + 27i along c. Its upper end is set by the positive ε₁, and just beyond it ε is 46 + 46i along c.", "The remaining notes are on the crystal's structure and ground state.", "The crystal lies 10 meV per atom above another structure of this formula, one built by analogy with a form of Ca₂AuGa₇, in space group P4mm."]}, "run_times": {"this_property": ["r²SCAN single point with independent-particle optics (10 atoms, 324 k-points, 162-point k-mesh for the optics, 132 bands, k·p interpolation between the k-points): 1.9 min on 4 vCPUs (AMD EPYC)."]}}